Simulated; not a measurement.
{"formula": "PtAu2In4", "space_group": "P-1", "property": "orbital make-up of the electronic states", "method": {"name": "r²SCAN, with Löwdin's projections of the states", "program": "our DFT code", "known_error": "In our tests on 61 crystals, our DFT code and VASP agreed within 0.05 eV on a centre and 1 point on a share nine times in ten, but another choice of orbitals often changes a share by 10 to 60% of itself, and typically moves a centre by 0.1 eV, or by 0.3 for an early metal's d and 0.7 for a metal's p."}, "notes": ["Our DFT code projects the states on free atoms' orbitals, made orthogonal by Löwdin's method, and our own script averages over energy, so counts and shares are approximate.", "A shell's centre is the mean energy of the middle 80% of its filled states, over all its element's atoms, and its marks are the means around their 10% and 90% points. Its count includes its share of the bonds, so a formally empty shell has one too.", "Energies are from the Fermi level, and states are counted down to −12 eV, or −17 for In 5s and In 5p. A shell may have gaps between its marks, so its centre is a mean and needn't be a level. Weight in a distant band can pull a mark far out, and the centre too.", "Densities of states are of both spins, and are converged to about 5%, except beside narrow peaks and in dips. Those at the Fermi level are averaged over about 0.1 eV, so beside a steep edge they take in its tail.", "The rest of the states lies in shells that aren't named, such as most elements' outer s, or in no orbital, as between the atoms. Most metals' empty p shells aren't projected on, so their neighbours' counts and shares take in part of that weight.", "These states are calculated without spin–orbit coupling, which would split Au 5d, In 5p and Pt 5d."], "structure": {"cell": {"a": 3.974, "b": 6.594, "c": 7.144, "alpha": 117.57, "beta": 105.65, "gamma": 91.25}, "sites": [["Pt", "1a", 0, 0, 0], ["Au", "2i", 0.2419, 0.2254, 0.4873], ["In", "2i", 0.1084, 0.7354, 0.2083], ["In", "2i", 0.3777, 0.6984, 0.7676]], "relaxed_in": "r²SCAN", "starting_structure": "a calculated one from the Alexandria database"}, "values": {"filled_shells": {"Pt 5d": {"electrons_per_atom": 9.1, "centre_eV": -3.34, "lower_mark_eV": -5.2, "upper_mark_eV": -2.0}, "Au 5d": {"electrons_per_atom": 9.6, "centre_eV": -4.9, "lower_mark_eV": -6.0, "upper_mark_eV": -3.7}, "In 5s": {"electrons_per_atom": 1.3, "centre_eV": -5.33, "lower_mark_eV": -8.3, "upper_mark_eV": -1.2}, "In 5p": {"electrons_per_atom": 1.9, "centre_eV": -3.5, "lower_mark_eV": -7.4, "upper_mark_eV": -0.5}}, "states_at_the_fermi_level_per_eV_per_atom": 0.38, "mean_states_per_eV_per_atom_in_ranges_from_the_fermi_level": {"−1.5 to 0 eV": 0.37, "−0.3 to 0 eV": 0.38, "0 to 0.3 eV": 0.36, "0 to 1.5 eV": 0.33}, "shares_at_the_fermi_level_percent": {"In 5p": 62, "In 5s": 15, "Pt 5d": 8, "Au 5d": 5, "the rest": 9}, "states_at_the_fermi_level_per_eV_per_atom_of_its_element": {"Pt 5d": 0.22, "Au 5d": 0.069, "In 5s": 0.1, "In 5p": 0.41}}, "ground_state": {"method": "r²SCAN", "program": "our DFT code", "energy_above_hull_meV_per_atom": 85, "magnetic_order": "none"}, "notes_on_the_results": {"notes": ["Within 1.5 eV of the Fermi level the density of states, per eV and atom and averaged over about 0.1 eV, is highest (0.40) at −0.30 eV. Within 1.5 eV of the Fermi level it is lowest (0.30) at +0.55 eV."]}, "run_times": {"this_property": ["Our DFT code, r²SCAN single point with density of states (7 atoms, 360 k-points, 2,244-point k-mesh for the density of states): 77 s on 16 vCPUs (Intel Xeon)."]}}